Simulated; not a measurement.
{"formula": "La2RhPt4Sn3", "space_group": "P-4m2", "property": "plasma frequency and Fermi velocity", "method": {"name": "r²SCAN", "program": "The DFT code and BoltzTraP2 26.3.1", "known_error": "In our tests on 28 metals, its plasma frequencies missed the measured ones by 13% in the median and were mostly too high, most of all in the magnets Fe and FeSn, at 1.7 and 2.6 times the measured."}, "notes": ["BoltzTraP2 interpolated the bands from 105 irreducible k-points. The sums over the Fermi surface are at 300 K, without spin–orbit coupling. The plasma frequency is Drude's, unscreened. All electrons are taken to have one mean free path λ, which isn't calculated. Correlations that make electrons heavier are left out."], "structure": {"cell": {"a": 4.181, "c": 12.309}, "sites": [["La", "2g", 0, 0.5, 0.2257], ["Rh", "1a", 0, 0, 0], ["Pt", "1c", 0.5, 0.5, 0.5], ["Pt", "1d", 0, 0, 0.5], ["Pt", "2g", 0, 0.5, 0.8458], ["Sn", "1b", 0.5, 0.5, 0], ["Sn", "2g", 0, 0.5, 0.6329]], "relaxed_in": "r²SCAN", "starting_structure": "a calculated one from the Alexandria database"}, "values": {"plasma_frequency_eV": 3.03, "rms_fermi_velocity_1e5_m_per_s": 3.62, "resistivity_times_mean_free_path_1e-16_ohm_m2": 21.9, "lowest_plasma_frequency_eV": 2.14, "highest_plasma_frequency_eV": 3.39, "resistivity_times_mean_free_path_along_best_axis_1e-16_ohm_m2": 17.7, "resistivity_times_mean_free_path_along_worst_axis_1e-16_ohm_m2": 42.4}, "ground_state": {"method": "r²SCAN", "program": "dft", "energy_above_hull_meV_per_atom": 112, "magnetic_order": "none"}, "notes_on_the_results": {"notes": ["The plasma frequency is 3.39 eV in the ab plane and 2.14 along c, with a root mean square of 3.03. On their own k-mesh, these sums have 0.58 states per eV and atom at the Fermi level.", "The resistivity times λ is 17.7 × 10⁻¹⁶ Ω m² in the ab plane and 42.4 along c, with a harmonic mean of 21.9."]}, "run_times": {"this_property": ["r²SCAN single point with band energies (10 atoms, 196 k-points, bands at 50 k-points): 17 s on 4 vCPUs (AMD EPYC).", "r²SCAN single point with band energies, 2 runs (10 atoms, 196 k-points): 15 s (bands at 105 k-points) and 46 s (bands at 320 k-points) on 16 vCPUs (AMD EPYC).", "BoltzTraP2, band interpolation and Boltzmann transport, 2 runs (10 atoms, 8 bands): 4 s (50 irreducible k-points) and 4 s (105 irreducible k-points) on 4 vCPUs (AMD EPYC).", "Together these used 18 vCPU-minutes."]}}